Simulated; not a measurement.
{"formula": "Co2MnSi", "space_group": "Fm-3m", "property": "dilute substitutional solute", "of": {"solute": "Ti"}, "method": {"name": "r²SCAN supercell, relaxed in a fixed cell and corrected for its strain", "program": "dft", "known_error": "In pure non-magnetic metals, plain r²SCAN missed 22 measured heats of solution by 0.13 eV on average and up to 0.5, 32 changes of volume by 0.6 Å³ and up to 3.8, with transition metals' the worst, and 18 bindings with a vacancy by 0.07 eV and up to 0.2, and all three heats at saturation were 0.3 to 0.7 eV too high; no compound was checked; no magnet was checked in this functional."}, "notes": ["Those differ slightly, which adds to the error of any difference between the runs, and can by itself fail a check.", "One atom of Ti took the place of one of Mn or Si or Co in a ferromagnetic supercell of 64 atoms that repeats every 9.7 Å, and the atoms were relaxed in the fixed cell. Each of three unlike sites was calculated.", "No site between the atoms was calculated. Each relaxation kept its starting symmetry, so a lower form with less would have been missed. Zero-point motion and the entropy of vibrations are left out.", "The remaining notes are on the crystal's structure and ground state.", "r²SCAN can give a metal moments that are too large, or that the real one lacks, and can choose the wrong order."], "structure": {"cell": {"a": 5.584}, "sites": [["Co", "8c", 0.25, 0.25, 0.25], ["Mn", "4a", 0, 0, 0], ["Si", "4b", 0.5, 0.5, 0.5]], "relaxed_in": "r²SCAN", "starting_structure": "a calculated one from the Materials Project"}, "values": {"replaces": "Mn", "heat_of_solution_from_its_element_eV": -1.83, "chemical_potential_of_the_replaced_atom_for_that_heat_from_its_element_eV": -1.0, "heat_of_solution_at_saturation_eV": -0.05, "change_of_volume_Å3_per_solute_atom": 3.4, "solute_moment_μB": -0.3}, "ground_state": {"method": "r²SCAN", "program": "dft", "energy_above_hull_meV_per_atom": 0, "magnetic_order": "ferromagnetic"}, "notes_on_the_results": {"notes": ["Its heat of solution on Mn is −1.83 eV, counted from ω-Ti (space group P6/mmm, lower in r²SCAN than its usual form), so dissolving it gives off heat. That is for the growth of the host that favours the solute most, with a chemical potential, counted from the element at 0 K, of −1.00 eV for Mn, in equilibrium with elemental Co and solid CoSi from the Materials Project. It would be −0.73 eV on Si and 0.52 eV on Co, in the growth that favours each. So those differences aren't site preferences. In a growth in which the host is poorest in Mn, the Ti prefers the site of Mn to that of Si by 1.66 eV. In a growth in which the host is poorest in Si, the Ti prefers the site of Mn to that of Si by 0.55 eV. In a growth in which the host is poorest in Co, the Ti prefers the site of Mn to that of Si by 1.66 eV. At saturation the heat on Mn is −0.05 eV, with chemical potentials, counted from the elements at 0 K, of −1.78 eV for Ti and −1.00 eV for Mn, in equilibrium with solid Co₂TiSi from the Materials Project. With little or no cost even then, it may dissolve far beyond the dilute limit, or form a compound that isn't listed.", "Relaxing moves the nearest atoms: 8 Co by under 0.01 Å on average; 6 Si by 0.02 Å outwards on average. By the cell's stress and the host's bulk modulus, each atom of Ti would swell the crystal by 3.4 Å³, or 31% of a mean atom's volume. The Ti has a moment of 0.32 μB, against the host's. It changes the crystal's net moment by −3.00 μB."]}, "run_times": {"this_property": ["Choice of a supercell: 2 s on 16 vCPUs (Intel Xeon).", "r²SCAN single point, 3 runs (4 atoms, 3,456 k-points, spin-polarised): 6 to 8 s each on 4 vCPUs (AMD EPYC), summing to 21 s.", "r²SCAN single point, 7 runs (64 atoms, spin-polarised): from 30 s (3×3×3 k-mesh) to 2.6 min (6×6×6 k-mesh) on 16 vCPUs (AMD EPYC), summing to 8.1 min.", "r²SCAN relaxation in a fixed cell, 6 runs (64 atoms, 3×3×3 k-mesh, spin-polarised): from 30 s (4 steps) to 80 s (6 steps) on 16 vCPUs (AMD EPYC), summing to 4.7 min.", "r²SCAN single point, 2 runs (64 atoms, 3×3×3 k-mesh, spin-polarised): 56 s to 1.7 min each on 16 vCPUs (AMD EPYC).", "Together these used 4.1 vCPU-hours.", "Its runs, timed or not, include those on the perfect crystal, but not any shared ones behind its elements' energies and its competing phases."]}}